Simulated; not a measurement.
{"formula": "Cd2(SO4)(OH)2", "space_group": "C2/c", "property": "point defect", "of": {"defect": "O vacancy", "site": ["O", "8f", 0.1816, 0.1335, 0.7995]}, "method": {"name": "HSE06 supercell at one k-point, with the atoms held where r²SCAN left them after a search in PBEsol, and corrected for its size", "program": "VASP 6.6.1, with our DFT code for the band gap and the permittivities, and pydefect 0.10.1 for the correction", "known_error": "Seven anion vacancies' levels were 0.5 eV from measured ones on average."}, "notes": ["The remaining notes are on the crystal's structure and ground state.", "The gap in r²SCAN is typically 20 to 30% too narrow, by our tests."], "caution": "Some of these results are doubtful; see the notes after them.", "values": {"host_band_gap_eV": 4.57, "stable_charges": [2, 0], "further_charges_may_be_stable": true, "transition_levels": [{"charges": "+2/0", "above_valence_band_eV": 2.29, "below_conduction_band_eV": 2.29}]}, "structure": {"cell": {"a": 11.602, "b": 7.753, "c": 6.485, "beta": 116.74}, "sites": [["Cd", "8f", 0.2487, 0.0974, 0.1866], ["H", "8f", 0.0904, 0.1398, 0.6931], ["S", "4e", 0, 0.3132, 0.25], ["O", "8f", 0.0417, 0.2056, 0.108], ["O", "8f", 0.1093, 0.4248, 0.4058], ["O", "8f", 0.1816, 0.1335, 0.7995]], "relaxed_in": "r²SCAN", "starting_structure": "a calculated one from the Materials Project"}, "ground_state": {"method": "r²SCAN", "program": "our DFT code", "energy_above_hull_meV_per_atom": 0, "magnetic_order": "none"}, "notes_on_the_results": {"notes": ["Charges from +2 to 0 were calculated, in a supercell of 88 atoms whose images lie 10.1 Å apart. There, at one mean-value k-point, away from Γ, VASP relaxed seven defect structures with PBEsol, and then, with r²SCAN, the best at each charge that the defect held. A relaxation stops, often at its first step in the second functional, once it is predicted to gain under 4 meV more in the first or 8 meV in the second, and that gain is counted. One that runs out of steps may have up to 50 meV left. The size correction (after Kumagai and Oba) uses a static permittivity of 7.0 to 8.1 by axis. Of two sites it is on the one that is lowest at a charge of +2, by 0.43 eV in PBEsol. Its other charges were started only there, and on another site its levels may differ.", "VASP then ran HSE06 on three of the defect's structures and on the perfect cell, with the atoms held. Those are the states that were stable in r²SCAN or might become so, and the hybrid hasn't tested any other charge. The valence-band top is the perfect cell's highest level, moved by r²SCAN's step from its k-point to the true top, and the gap of 4.6 eV is HSE06's by our DFT code.", "As the Fermi level rises through the gap, the defect's charge goes from +2 to 0. (+2/0) lies 2.29 eV above the valence-band top and 2.29 eV below the conduction-band bottom. It takes more than one electron at once (negative U), and there the charge +1 lies 0.93 eV higher. No negative state was found to be stable in the gap.", "Counting from the valence-band top, the study from r²SCAN's energies, in the same gap, has (+2/0) at 2.15 eV.", "At a charge of +2, one H atom nearby moves 1.2 Å away from the site, and then has 1 O at 1.00 Å. At a charge of 0, one H atom nearby moves 1.2 Å, into the empty site, and then has 3 Cd at 1.94 to 2.29 Å.", "It didn't settle on every site, so a lower one may have been missed. No run was made at a negative charge, since the search stops where PBEsol shows no level of the defect's own for more electrons, so such a state isn't ruled out.", "At a charge of 0 it has in effect become H on O's site beside a vacancy of H. No barrier to that change was calculated, so a plain vacancy may persist, with other levels. Only the nearest neighbours are listed, so longer bonds may be left out.", "HSE06 often makes so wide a gap too narrow, by a few tenths of an eV or, in the widest, by over 2 eV, so levels may lie further from one edge or both than is given, and one just inside the true gap may be missed."]}, "run_times": {"this_property": ["Our DFT code, r²SCAN single point (22 atoms, 36 k-points): 15 s on 4 vCPUs (Intel Xeon).", "Our DFT code, HSE06 single point with band energies (22 atoms, 3×3×3 k-mesh, bands at 1 k-point): 52 s on 16 vCPUs (AMD EPYC).", "Our DFT code, r²SCAN single point with band energies (22 atoms, 75 k-points, bands at 4 k-points): 21 s on 4 vCPUs (Intel Xeon).", "Our DFT code, r²SCAN DFPT Γ-point phonons, permittivity and Born charges with their ground state (22 atoms, 36 k-points, further k-points of its own for the field's response): 46 s on 16 vCPUs (AMD EPYC).", "pydefect, finite-size charge corrections, 9 runs: 2 to 4 s each on 4 vCPUs, summing to 24 s.", "Its runs, timed or not, include those on the perfect crystal, and the semilocal search for the defect's structures."]}}